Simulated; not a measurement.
{"formula": "PtS6Cl2", "space_group": "P-1", "property": "electric field gradients and quadrupole couplings", "method": {"name": "r²SCAN+rVV10", "program": "dft", "known_error": "In our tests on 74 crystals, 83 quadrupole couplings of various elements lay typically 10% from the measured ones, and within 25% four times in five, though small ones can be far off."}, "notes": ["The gradients are for atoms at rest. Vzz is the tensor's principal value of largest size. A coupling is the size of eQVzz/h, for the isotope's tabulated quadrupole moment Q (Stone, IAEA, INDC(NDS)-0833, 2021). A site's number counts its element's sites in the structure's order.", "Spin–orbit coupling is left out, which can move the gradients at and beside Pt. In our tests it moved some heavy elements' by next to nothing, and Bi's in Bi₂Se₃ by over half.", "The remaining notes are on the crystal's structure and ground state.", "In our tests on compounds of Rh, Ir, Pd, Pt or Au with oxygen or a halogen, the gap in r²SCAN+rVV10 was typically 30 to 50% narrower than HSE06's, which may itself be too wide."], "structure": {"cell": {"a": 4.236, "b": 7.148, "c": 7.589, "alpha": 64.69, "beta": 83.53, "gamma": 82.63}, "sites": [["Pt", "1a", 0, 0, 0], ["S", "2i", 0.0447, 0.515, 0.7426], ["S", "2i", 0.1478, 0.2356, 0.4857], ["S", "2i", 0.1495, 0.732, 0.2828], ["Cl", "2i", 0.3712, 0.8418, 0.8469]], "relaxed_in": "r²SCAN+rVV10", "starting_structure": "a calculated one from the Open Quantum Materials Database"}, "values": {"sites": {"Pt": {"Vzz_1e21_V_per_m2": null}, "S1": {"Vzz_1e21_V_per_m2": -29.4, "asymmetry": 0.45, "isotope": "33S", "quadrupole_coupling_size_MHz": 49.3, "highest_NQR_line_MHz": 25.5}, "S2": {"Vzz_1e21_V_per_m2": -29.4, "asymmetry": 0.42, "isotope": "33S", "quadrupole_coupling_size_MHz": 49.3, "highest_NQR_line_MHz": 25.3}, "S3": {"Vzz_1e21_V_per_m2": -18.8, "asymmetry": 0.37, "isotope": "33S", "quadrupole_coupling_size_MHz": 31.6, "highest_NQR_line_MHz": 16.2}, "Cl": {"Vzz_1e21_V_per_m2": 22.4, "asymmetry": 0.07, "Vzz_axis": "towards a neighbouring Pt", "isotope": "35Cl", "quadrupole_coupling_size_MHz": 44.2, "highest_NQR_line_MHz": 22.1}}}, "ground_state": {"method": "r²SCAN+rVV10", "program": "dft", "energy_above_hull_meV_per_atom": 63, "magnetic_order": "none"}, "notes_on_the_results": {"notes": ["In 10²¹ V/m², Vzz comes out as +5.73 (asymmetry 0.31) at Pt. That isn't given as a value, since it's what is left of large parts that cancel, on which our codes have disagreed.", "By Löwdin's projections, Cl's p orbital along the axis of Vzz holds 1.58 electrons, and the two across it 1.94 each on average. These counts move charge from anions to cations, so they compare only between sites with like neighbours, and to about 0.03 electron. In our tests such counts followed large changes of a gradient, but not always those of about 10%."]}, "run_times": {"this_property": ["r²SCAN+rVV10 single point with electric field gradients (9 atoms, 200 k-points): 12 s on 16 vCPUs (Intel Xeon).", "r²SCAN+rVV10 single point (9 atoms, 200 k-points): 12 s on 16 vCPUs (Intel Xeon).", "Together these used 6.4 vCPU-minutes."]}}